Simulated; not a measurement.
{"formula": "Ga4SnO7", "space_group": "Pmn2_1", "property": "doping limits", "method": {"name": "r²SCAN supercells of the charged native defects, at one k-point, corrected for their size, and set against HSE06's band edges", "program": "VASP 6.6.1, with our DFT code for the band edges and the permittivity, and pydefect 0.10.1 for the correction", "known_error": "Where two crystals' limits differed by 0.75 eV or more, the one with the lower value had reached the higher measured carrier density in 26 of 26 p-type pairs, mostly against three oxides, and 36 of 47 n-type ones, and in wide gaps the limits can be too hopeful by 0.7 eV or more."}, "notes": ["The limits are from vacancies of Ga, Sn and O; interstitial Ga, Sn and O; the antisites O on Ga, O on Sn, Ga on O, Ga on Sn, Sn on O and Sn on Ga. Of the sites of O, only three were calculated. Net charges are in brackets, with any spin. With its electrons paired, each is taken at its usual charges, or, if it has none, at growing charges of both signs, up to one that is too great for it, and beyond 4 only as far as its ions' full charges lead. Unpaired electrons are tried where one of those states has a level for them. A listed state needn't be the defect's stable one anywhere in the gap, and at a high charge may include carriers that the host traps beside it. The supercell has 96 atoms, and its images lie 10.7 Å apart. There, at one mean-value k-point, away from Γ, VASP relaxed 124 defect structures with PBEsol, and then, with r²SCAN, each defect's best at each charge that it held. A relaxation stops, often at its first step in the second functional, once it is predicted to gain under 4 meV more in the first or 8 meV in the second, and that gain is counted. One that runs out of steps may have up to 50 meV left. The size correction (after Kumagai and Oba) uses a static permittivity of 6.7 to 10.3 by axis.", "A limit is the Fermi level at which the first of these native defects costs nothing, and says nothing of whether a dopant dissolves or is shallow.", "The remaining notes are on the crystal's structure and ground state.", "The gap in r²SCAN is typically 20 to 30% too narrow, by our tests."], "caution": "Some of these results are doubtful; see the notes after them.", "structure": {"cell": {"a": 12.953, "b": 5.329, "c": 5.065}, "sites": [["Ga", "4b", 0.1195, 0.1704, 0], ["Ga", "4b", 0.2441, 0.681, 0.0185], ["Sn", "2a", 0, 0.6689, 0.3467], ["O", "2a", 0, 0.329, 0.1061], ["O", "4b", 0.1188, 0.8344, 0.0965], ["O", "4b", 0.1425, 0.1784, 0.651], ["O", "4b", 0.2253, 0.3591, 0.1608]], "relaxed_in": "r²SCAN", "starting_structure": "a calculated one from the Alexandria database"}, "values": {"host_band_gap_eV": 3.9, "p_type_limit_above_valence_band_eV": 1.37, "n_type_limit_below_conduction_band_eV": 0.65, "growth_for_these_limits": "the only one that competing phases leave"}, "ground_state": {"method": "r²SCAN", "program": "our DFT code", "energy_above_hull_meV_per_atom": 95, "magnetic_order": "none"}, "notes_on_the_results": {"notes": ["Aligned by the mean electrostatic potential, HSE06's valence-band top lies 0.45 eV below r²SCAN's, and its conduction-band bottom 0.35 eV above r²SCAN's, whose gap is 3.09 eV with the supercell's settings. These values leave out spin–orbit coupling, which hardly changes the ground state's gap. The chemical potentials are bounded by the crystal's competing phases, calculated in our DFT code with r²SCAN at 0 K, and by O₂ at 1000 K and 1 bar, with free energies from CODATA and the NIST-JANAF tables. Any lower form of its own formula is ignored. These energies put the crystal 95 meV per atom above its competing phases of other formulas, so it is taken as level with them, which narrows the chemical potentials' range or fixes them. No growth is in equilibrium with so unstable a crystal. Its own atoms' chemical potentials are on average 0.10 eV higher than those that are used, and one element's may be many times that, which could shift a limit either way.", "p-type limit: 1.37 eV, counted from the valence-band top into the gap. With the Fermi level there, Sn on O (2+) costs nothing. This is with chemical potentials, counted from the elements at 0 K, of −1.01 eV for Ga, 0.00 eV for Sn and −2.80 eV for O, in equilibrium with elemental Sn, solid Ga₂O₃ from the Materials Project and solid SnO₂ from the Materials Project.", "In that growth, with the Fermi level at the valence-band top, the formation energies, in the order in which the donors would pin it, are −2.74 eV for Sn on O (2+), −2.67 eV for the O vacancy (2+), −5.08 eV for Sn on O (4+), −2.45 eV for interstitial Sn (2+), −3.61 eV for interstitial Ga (3+), −3.35 eV for Sn on O (3+, spin 1/2), −2.19 eV for interstitial Ga (2+, spin 1/2), −4.33 eV for interstitial Sn (4+), −3.24 eV for interstitial Sn (3+, spin 1/2), −1.06 eV for Sn on Ga (+), −2.97 eV for Ga on O (3+), −1.48 eV for Ga on O (2+, spin 1/2), −0.33 eV for Ga on Sn (+), −0.15 eV for interstitial Ga (+), −0.05 eV for Ga on O (+), 0.64 eV for the O vacancy (+, spin 1/2) and 9.52 eV for O on Ga (+). For a lower form of O on Ga (+), O on Ga (3+), O on Sn (2+), O on Sn (4+) and Ga on O (5+) there is only a rough estimate from PBEsol, by which each would pin the Fermi level later. Sn on O (2+) has 4 O at 2.20 to 2.46 Å, where O had 2 Ga at 1.79 Å (of which 2 Ga are now 3.39 to 3.83 Å away), and lies 2.6 Å off the site, and one Sn atom has moved 1.7 Å away from the defect's site.", "n-type limit: 0.65 eV, counted from the conduction-band bottom into the gap. With the Fermi level there, interstitial O (2−) costs nothing. This is in the same growth.", "In that growth, with the Fermi level at the conduction-band bottom, the formation energies, in the order in which the acceptors would pin it, are −1.30 eV for interstitial O (2−), −0.69 eV for the Ga vacancy (3−), −0.25 eV for the Sn vacancy (2−), 0.11 eV for Sn on Ga (−), 0.40 eV for Ga on Sn (−), 1.99 eV for Sn on O (4−), 1.29 eV for the Ga vacancy (2−, spin 1/2), 2.00 eV for Sn on O (3−, spin 1/2), 2.25 eV for Ga on O (3−), 1.85 eV for Sn on O (2−), 0.99 eV for interstitial O (−, spin 1/2), 3.43 eV for O on Ga (3−), 2.84 eV for Ga on O (2−, spin 1/2), 2.24 eV for the Sn vacancy (−, spin 1/2), 4.76 eV for O on Sn (2−), 2.66 eV for Ga on O (−), 5.47 eV for O on Ga (2−, spin 1/2), 3.23 eV for Sn on O (−, spin 1/2), 6.10 eV for O on Sn (−, spin 1/2) and 7.34 eV for O on Ga (−). Where a defect costs more at a greater charge, by these energies it never takes that charge with the Fermi level in the gap. For O on Ga (5−), a lower form of O on Sn (2−) and O on Sn (4−) there is only a rough estimate from PBEsol, by which each would pin the Fermi level later. Interstitial O (2−) has 3 Ga at 2.03 to 2.09 Å and 1 Sn at 2.23 Å, and one O atom has moved 1.1 Å away from it.", "HSE06 often falls short in a gap this wide. DD-RSH-CAM, a hybrid whose exact exchange follows the crystal's screening in r²SCAN, puts the band edges 5.2 eV apart, by our DFT code and without spin–orbit coupling. In oxides that is often 0.5 eV or more too wide. With its edges in place of HSE06's, the same defects would give a p-type limit of 2.20 eV and an n-type limit of 1.08 eV. In our tests on four oxides and nitrides, published n-type limits lay within about 0.2 eV of DD-RSH-CAM's, and three p-type ones between the two hybrids'.", "O on Ga (2+) is left out, since it doesn't hold that charge here, and takes electrons from the valence band or from distant atoms. Whether a defect holds a charge was tested only in PBEsol or r²SCAN, so a state that is left out might be held with the Fermi level between r²SCAN's band edge and HSE06's. A hole or an electron in a wide orbital that is made of a band's own states is taken to move with that band's edge from r²SCAN to HSE06. The formation energies above include that change, which is 0.35 eV for the O vacancy (+, spin 1/2)."]}, "run_times": {"this_property": ["Our DFT code, r²SCAN single point (24 atoms, 36 k-points): 19 s on 4 vCPUs (AMD EPYC).", "Our DFT code, HSE06 single point with band energies (24 atoms, 18 k-points, bands at 1 k-point): 94 s on 16 vCPUs (AMD EPYC).", "Our DFT code, r²SCAN single point with band energies (24 atoms, 64 k-points, bands at 4 k-points): 26 s on 4 vCPUs (AMD EPYC).", "Our DFT code, r²SCAN DFPT Γ-point phonons, permittivity and Born charges with their ground state (24 atoms, 36 k-points, further k-points of its own for the field's response): 2.2 min on 16 vCPUs (AMD EPYC).", "pydefect, finite-size charge corrections, 162 runs: 2 to 4 s each on 4 vCPUs, summing to 6.0 min.", "Our DFT code, r²SCAN DFPT permittivity and Born charges with their ground state (24 atoms, 36 k-points, further k-points of its own for the field's response): 29 s on 16 vCPUs (AMD EPYC).", "Our DFT code, RPA@r²SCAN dielectric matrix at one q-point with its ground state (24 atoms, 4 k-points, 1,458 empty bands, 150 eV screening cutoff): 2.7 min on 16 vCPUs (AMD EPYC).", "Our DFT code, DD-RSH-CAM single point (24 atoms, 18 k-points): 94 s on 16 vCPUs (Intel Xeon).", "Our DFT code, DD-RSH-CAM's screened stand-in single point with band energies (24 atoms, 18 k-points, bands at 1 k-point): 2.1 min on 16 vCPUs (AMD EPYC).", "Its runs, timed or not, include those on the perfect crystal, and any on an element, but not those behind its hull of competing phases."]}}